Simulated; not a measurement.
{"formula": "Ba3B6O11F2", "space_group": "P2_1", "property": "electric field gradients and quadrupole couplings", "method": {"name": "r²SCAN", "program": "dft", "known_error": "In our tests on 74 crystals, 83 quadrupole couplings of various elements lay typically 10% from the measured ones, and within 25% four times in five, though small ones can be far off."}, "notes": ["The gradients are for atoms at rest. Vzz is the tensor's principal value of largest size. A coupling is the size of eQVzz/h, for the isotope's tabulated quadrupole moment Q (Stone, IAEA, INDC(NDS)-0833, 2021). A site's number counts its element's sites in the structure's order.", "The remaining notes are on the crystal's structure and ground state.", "The gap in r²SCAN is typically 20 to 30% too narrow, by our tests."], "caution": "Some of these results are doubtful; see the notes after them.", "structure": {"cell": {"a": 6.571, "b": 8.521, "c": 9.696, "beta": 101.27}, "sites": [["Ba", "2a", 0.0054, 0, 0.2398], ["Ba", "2a", 0.4363, 0.1537, 0.9649], ["Ba", "2a", 0.4383, 0.6465, 0.4578], ["B", "2a", 0.0052, 0.3202, 0.4524], ["B", "2a", 0.0791, 0.6274, 0.1358], ["B", "2a", 0.0821, 0.8528, 0.9338], ["B", "2a", 0.0916, 0.0959, 0.6349], ["B", "2a", 0.289, 0.3818, 0.2026], ["B", "2a", 0.3091, 0.8596, 0.7335], ["O", "2a", 0.0067, 0.6761, 0.2648], ["O", "2a", 0.0538, 0.4765, 0.4483], ["O", "2a", 0.0578, 0.022, 0.9584], ["O", "2a", 0.1164, 0.2917, 0.1582], ["O", "2a", 0.1214, 0.773, 0.0692], ["O", "2a", 0.1415, 0.2207, 0.535], ["O", "2a", 0.1765, 0.7612, 0.6237], ["O", "2a", 0.2618, 0.8214, 0.8687], ["O", "2a", 0.2841, 0.5414, 0.1864], ["O", "2a", 0.2876, 0.0241, 0.6958], ["O", "2a", 0.4704, 0.307, 0.2637], ["F", "2a", 0.3583, 0.4359, 0.8874], ["F", "2a", 0.3675, 0.933, 0.3863]], "relaxed_in": "r²SCAN", "starting_structure": "a measured one from the Crystallography Open Database"}, "values": {"sites": {"Ba1": {"Vzz_1e21_V_per_m2": 8.54, "asymmetry": 0.12, "isotope": "137Ba", "quadrupole_coupling_size_MHz": 48.8, "highest_NQR_line_MHz": 24.4}, "Ba2": {"Vzz_1e21_V_per_m2": 11.5, "asymmetry": 0.28, "isotope": "137Ba", "quadrupole_coupling_size_MHz": 65.7, "highest_NQR_line_MHz": 33.3}, "Ba3": {"Vzz_1e21_V_per_m2": -10.2, "asymmetry": 0.73, "isotope": "137Ba", "quadrupole_coupling_size_MHz": 58.1, "highest_NQR_line_MHz": 31.5}, "B1": {"Vzz_1e21_V_per_m2": 2.57, "asymmetry": 0.1, "Vzz_axis": "at 87° to its shortest bond (to O)", "isotope": "11B", "quadrupole_coupling_size_MHz": 2.52, "highest_NQR_line_MHz": 1.26}, "B2": {"Vzz_1e21_V_per_m2": 0.53, "asymmetry": 0.28, "Vzz_axis": "towards a neighbouring O", "isotope": "11B", "quadrupole_coupling_size_MHz": 0.523, "highest_NQR_line_MHz": 0.265}, "B3": {"Vzz_1e21_V_per_m2": 0.58, "asymmetry": 0.31, "Vzz_axis": "towards a neighbouring O", "isotope": "11B", "quadrupole_coupling_size_MHz": 0.569, "highest_NQR_line_MHz": 0.289}, "B4": {"Vzz_1e21_V_per_m2": -0.63, "asymmetry": 0.92, "Vzz_axis": "at 25° to its shortest bond (to O)", "isotope": "11B", "quadrupole_coupling_size_MHz": 0.618, "highest_NQR_line_MHz": 0.35}, "B5": {"Vzz_1e21_V_per_m2": 2.5, "asymmetry": 0.06, "Vzz_axis": "at 88° to its shortest bond (to O)", "isotope": "11B", "quadrupole_coupling_size_MHz": 2.45, "highest_NQR_line_MHz": 1.23}, "B6": {"Vzz_1e21_V_per_m2": -0.55, "asymmetry": 0.51, "Vzz_axis": "at 22° to its shortest bond (to O)", "isotope": "11B", "quadrupole_coupling_size_MHz": 0.539, "highest_NQR_line_MHz": 0.281}, "O1": {"Vzz_1e21_V_per_m2": 9.66, "asymmetry": 0.33, "isotope": "17O", "quadrupole_coupling_size_MHz": 5.98, "highest_NQR_line_MHz": 1.76}, "O2": {"Vzz_1e21_V_per_m2": 7.86, "asymmetry": 0.16, "isotope": "17O", "quadrupole_coupling_size_MHz": 4.86, "highest_NQR_line_MHz": 1.45}, "O3": {"Vzz_1e21_V_per_m2": 9.36, "asymmetry": 0.57, "isotope": "17O", "quadrupole_coupling_size_MHz": 5.8, "highest_NQR_line_MHz": 1.65}, "O4": {"Vzz_1e21_V_per_m2": 8.07, "asymmetry": 0.29, "isotope": "17O", "quadrupole_coupling_size_MHz": 4.99, "highest_NQR_line_MHz": 1.47}, "O5": {"Vzz_1e21_V_per_m2": 10.9, "asymmetry": 0.27, "isotope": "17O", "quadrupole_coupling_size_MHz": 6.74, "highest_NQR_line_MHz": 1.99}, "O6": {"Vzz_1e21_V_per_m2": 9.0, "asymmetry": 0.73, "isotope": "17O", "quadrupole_coupling_size_MHz": 5.57, "highest_NQR_line_MHz": 1.54}, "O7": {"Vzz_1e21_V_per_m2": 7.64, "asymmetry": 0.24, "isotope": "17O", "quadrupole_coupling_size_MHz": 4.73, "highest_NQR_line_MHz": 1.4}, "O8": {"Vzz_1e21_V_per_m2": 9.65, "asymmetry": 0.29, "isotope": "17O", "quadrupole_coupling_size_MHz": 5.98, "highest_NQR_line_MHz": 1.76}, "O9": {"Vzz_1e21_V_per_m2": 7.58, "asymmetry": 0.2, "isotope": "17O", "quadrupole_coupling_size_MHz": 4.69, "highest_NQR_line_MHz": 1.4}, "O10": {"Vzz_1e21_V_per_m2": 9.23, "asymmetry": 0.68, "isotope": "17O", "quadrupole_coupling_size_MHz": 5.71, "highest_NQR_line_MHz": 1.59}, "O11": {"Vzz_1e21_V_per_m2": 8.78, "asymmetry": 0.57, "isotope": "17O", "quadrupole_coupling_size_MHz": 5.43, "highest_NQR_line_MHz": 1.54}, "F1": {"Vzz_1e21_V_per_m2": -0.28, "asymmetry": 0.44}, "F2": {"Vzz_1e21_V_per_m2": -0.73, "asymmetry": 0.89}}}, "ground_state": {"method": "r²SCAN", "program": "dft", "energy_above_hull_meV_per_atom": 0, "magnetic_order": "none"}, "notes_on_the_results": {"notes": ["By Löwdin's projections, B1's p orbital along the axis of Vzz holds 0.53 electrons, and the two across it 0.63 each on average; B4's p orbital along the axis of Vzz holds 0.61 electrons, and the two across it 0.58 each on average; B5's p orbital along the axis of Vzz holds 0.54 electrons, and the two across it 0.63 each on average. These counts move charge from anions to cations, so they compare only between sites with like neighbours, and to about 0.03 electron. In our tests an imbalance of under 0.2 electron followed the gradient poorly.", "Where the asymmetry is near 1, Vzz's sign and axis say little."]}, "run_times": {"this_property": ["r²SCAN single point with electric field gradients (44 atoms, 72 k-points): 22 s on 16 vCPUs (AMD EPYC).", "r²SCAN single point (44 atoms, 72 k-points): 30 s on 16 vCPUs (AMD EPYC).", "Together these used 14 vCPU-minutes."]}}